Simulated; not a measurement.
{"formula": "SiP2O7", "space_group": "Pa-3", "property": "the optical frequencies, with the atoms that move in each", "method": {"name": "lattice dynamics at Γ, starting from the crystal as relaxed in revTPSS", "program": "VASP 6.6.1", "run_in": "revTPSS", "as_run": ["VASP calculated the vibrations at Γ from displacements in revTPSS, for the relaxed crystal."], "in_general": "The harmonic frequencies at the zone centre of the primitive cell are calculated in the ground state's own method and magnetic order, for a metal or an insulator. They leave out the longitudinal shift, anharmonicity and the rest of the zone, so they can't show that a crystal is stable. Against 15 or more crystals' measurements, r²SCAN's and HSE06's highest frequency was typically 2 or 3% off, more if soft. Our DFT code gives the force constants, or VASP the forces on displaced atoms, from which our own scripts take them. The scripts impose the crystal's symmetry and the acoustic sum rule, and find the modes.", "caveats": ["This is the small average cell, with straight P–O–P links. The real cubic crystal has a cell 27 times as large, in which most are bent."]}, "notes": ["VASP calculated the vibrations at Γ from displacements in revTPSS, for the relaxed crystal."], "structure": {"cell": {"a": 7.71}, "sites": [["Si", "4a", 0, 0, 0], ["P", "8c", 0.3809, 0.3809, 0.3809], ["O", "4b", 0.5, 0.5, 0.5], ["O", "24d", 0.0609, 0.6949, 0.3983]], "relaxed_in": "revTPSS", "starting_structure": "a calculated one from the Materials Project"}, "values": {"lowest_optical_vibration_at_Γ_in_cm⁻¹": 91, "highest_vibration_at_Γ_without_the_longitudinal_shift_in_cm⁻¹": 1332}, "notes_on_the_results": {"notes": ["Optical vibrations at Γ in cm⁻¹, each with the element that has the largest share of its kinetic energy: 91 (×2, 85% O), 98 (×3, 99% O), 108 (×3, 86% O), 112 (75% O), 132 (×3, 92% O), 182 (70% O), 199 (×3, 72% O), 220 (×3, 94% O), 233 (×2, 86% O), 240 (92% O), 242 (×2, 64% O), 259 (×3, 80% O), 262 (×3, 90% O), 316 (×3, 58% O), 356 (×3, 85% O), 363 (×3, 51% O), 368 (×3, 91% O), 371 (97% O), 384 (×2, 93% O), 386 (×2, 63% O), 392 (×3, 88% O), 416 (×3, 87% O), 418 (×2, 91% O), 420 (50% O), 420 (×3, 58% O), 424 (×3, 83% O), 426 (×3, 66% O), 532 (×2, 57% O), 547 (×3, 67% O), 561 (×3, 50% P), 594 (54% Si), 615 (×3, 53% Si), 640 (×3, 44% Si), 650 (×2, 43% Si), 666 (×3, 40% Si), 687 (80% P), 705 (×3, 74% P), 1029 (82% O), 1030 (×3, 81% O), 1118 (×2, 64% O), 1121 (×3, 62% O), 1166 (×3, 87% O), 1173 (×3, 90% O), 1177 (96% O), 1177 (×3, 70% O), 1181 (×2, 64% O), 1192 (×3, 66% O), 1226 (91% O), 1332 (×3, 69% O). In a polar crystal these are the transverse frequencies.", "Each element's frequency in cm⁻¹, if one of its atoms moved in every primitive cell, all in step, with the other atoms held, as a root mean square over sites and directions: Si 522, P 753 and O 663. The root mean square of all the frequencies at Γ, with the three acoustic ones as zero, is 670 cm⁻¹."]}, "run_times": {"this_calculation": ["VASP, revTPSS forces in one displaced cell for Γ phonons, 10 runs (40 atoms, 3×3×3 k-mesh): 3.8 to 7.5 min each on 16 vCPUs, summing to 57 min."]}}